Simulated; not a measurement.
{"material": "YZn₃ on 6H-SiC(000-1)", "family": "contacts to silicon carbide", "design": {"semiconductor": "6H-SiC", "face": "(000-1)", "contact": "YZn3"}, "name": "YZn₃ on 6H-SiC(000-1)", "semiconductor": "6H-SiC", "semiconductor_face": "(000-1)", "contact": "YZn3", "contact_structure": "relaxed from COD 2106397", "contact_space_group": "Pnma", "spin": "none, so any magnetic order is left out", "terminating_element": null, "segregated_element": null, "method": "Periodic cells of alternating semiconductor and contact, each with two interfaces and its own orientation of the contact, which takes the strain. The learned potential PET-MAD chose each cell's endings and arrangement. Our DFT code then relaxed all but the semiconductor's middle in r²SCAN (PAW, 480 eV). A barrier joins r²SCAN's Fermi level to the bulk's HSE06 band edges through the electrostatic potential in that middle, with spin–orbit coupling in the valence edge. It is the named face's, and the interface energy is the mean of that face's and the opposite one's. The interface energy is against the bulk semiconductor and the strained contact, whose strain energy is the learned potential's, at the chemical potentials given, which are in the middle of any range that is left free, and against the pure element for any added atoms. That with no reservoir has each cell at the potentials that favour it least, of those that the two crystals allow. A relaxation has settled once its forces are under 0.12 eV/Å and the next step promises under 0.03 eV, or once they are under 0.35 eV/Å and two steps have gained under 0.03 eV.", "check_against_measurements": {"summary": "This method failed its comparison with measurements on such contacts. Against 8 published barriers of cleanly laid or reacted contacts on bare 6H-SiC, it was 0.39 eV off (root mean square), and 0.18 eV too high on average. Seven more, on oxygen-covered 3C-SiC, were 0.71 eV too low. Over all 15, the difference between two contacts was 0.51 eV off, which is worse than the 0.41 eV of predicting none, and had the right sign in only 12 of 23 pairs that differ by 0.2 eV or more. Most compounds, and interface energies, are unchecked. The calculated gaps are 0.11 to 0.14 eV under the measured ones in Hara's thesis (Kyoto University). So these values are this method's, and aren't known to be a real contact's.", "properties": {}}, "notes": ["with one cell, the barrier is that of the arrangement found, and another search could give a different one", "on this polar face the barrier is rough, as the potential's slope in the semiconductor's middle is followed in a straight line to the face", "every interface is clean and at 0 K; the search lets the outer 3 to 4 Å of each crystal mix, which for a reactive metal can take up most or all of the contact, as that may be only 11 Å thick", "the search is short and can miss the lowest arrangement, and the barriers have no image lowering or band bending", "the k-mesh is shifted to leave out the zone's centre, so states at a band's very edge aren't sampled; a negative barrier means that the Fermi level lies in the band, and its size is rough", "VASP supplied the band edges' small steps from the k-mesh to the true extrema, and the spin–orbit shift", "the search could add or remove outer atoms, so the element that meets the contact needn't be the one that usually ends this face"], "electron_barrier_eV": 1.85, "hole_barrier_eV": 1.06, "hse06_band_gap_eV": 2.91, "interface_energy_J_per_m2": 1.46, "interface_energy_with_no_reservoir_J_per_m2": 1.86, "values_are": "means over the cells", "cells_without_a_result": 0, "barrier_standard_error_eV": 0.27, "barrier_standard_error_is": "from the 0.27 eV by which such a contact's cells usually scatter", "chemical_potentials_against_the_elements_eV": {"Si": -0.36, "C": -0.36, "Y": -0.83, "Zn": -0.28}, "cells": [{"contact_face": "(001)", "contact_strains_percent": [6.2, -6.4], "area_angstrom2": 57.4, "formula": "C63Si64Y12Zn27", "electron_barrier_eV": 1.85, "hole_barrier_eV": 1.06, "interface_energy_J_per_m2": 1.46, "rough_electron_barrier_at_the_opposite_face_eV": 0.99, "k_mesh": [4, 4, 1], "largest_force_eV_per_angstrom": 0.092, "relaxation_settled": true, "thickest_mixed_layer_angstrom": 0.5, "contact_atoms": 39, "contact_atoms_over_3.6_angstrom_from_the_semiconductors": 27, "structure_from_the_learned_potential": {"lattice_angstrom": [[6.153, 5.329, 0.0], [-7.692, 2.664, 0.0], [-0.103, -0.199, 36.333]], "species": ["Zn", "Zn", "Zn", "Zn", "Y", "Y", "Y", "Y", "Si", "Zn", "Zn", "Zn", "Si", "Si", "Si", "Si", "Si", "Si", "Si", "C", "C", "C", "C", "C", "C", "C", "Si", "Si", "Si", "Si", "Si", "Si", "Si", "C", "C", "C", "C", "C", "C", "C", "Si", "Si", "Si", "Si", "Si", "Si", "Si", "C", "C", "C", "C", "C", "C", "C", "Si", "Si", "Si", "Si", "Si", "Si", "Si", "C", "C", "C", "C", "C", "C", "C", "Si", "Si", "Si", "Si", "Si", "Si", "Si", "C", "C", "C", "C", "C", "C", "C", "Si", "Si", "Si", "Si", "Si", "Si", "Si", "C", "C", "C", "C", "C", "C", "C", "Si", "Si", "Si", "Si", "Si", "Si", "Si", "C", "C", "C", "C", "C", "C", "C", "Si", "Si", "Si", "Si", "Si", "Si", "Si", "C", "C", "C", "C", "C", "C", "C", "Si", "Si", "Si", "Si", "Si", "Si", "Si", "C", "C", "C", "C", "C", "C", "C", "Y", "Y", "Y", "Y", "Zn", "Zn", "Zn", "Zn", "Zn", "Zn", "Zn", "Zn", "Zn", "Zn", "Zn", "Zn", "Y", "Y", "Y", "Y", "Zn", "Zn", "Zn", "Zn", "Zn", "Zn", "Zn", "Zn"], "cartesian_positions_angstrom": [[-2.6, 6.599, -15.146], [1.321, 5.335, -15.167], [0.429, 2.773, -15.107], [-3.42, 4.14, -15.06], [-2.298, 1.425, -14.368], [-6.038, 2.716, -14.254], [-0.825, 4.826, -13.042], [2.839, 3.423, -12.859], [5.33, 4.815, -12.806], [0.024, 1.913, -12.772], [-3.535, 3.421, -12.463], [1.638, 6.233, -12.365], [4.677, 4.471, -10.455], [0.01, 7.077, -10.451], [0.023, 1.828, -10.417], [-4.602, 4.384, -10.407], [1.487, 4.508, -10.402], [-3.083, 1.78, -10.37], [-1.596, 4.408, -10.315], [3.082, 3.567, -9.908], [-1.521, 0.906, -9.801], [-6.161, 3.532, -9.801], [-1.533, 6.216, -9.77], [-0.005, 3.578, -9.727], [1.54, 6.239, -9.696], [-3.101, 3.529, -9.675], [3.081, 3.559, -7.926], [-6.155, 3.543, -7.892], [-1.533, 0.894, -7.888], [-1.532, 6.22, -7.872], [-0.002, 3.562, -7.851], [1.534, 6.227, -7.832], [-3.086, 3.543, -7.818], [1.551, 2.664, -7.284], [3.083, 5.325, -7.27], [-3.081, 5.339, -7.268], [-0.001, 0.005, -7.263], [-1.534, 2.661, -7.239], [-0.003, 5.333, -7.234], [-4.628, 2.668, -7.225], [-4.619, 2.667, -5.337], [-3.079, 5.336, -5.357], [-1.535, 2.661, -5.344], [-0.002, 5.33, -5.342], [0.001, 0.003, -5.357], [1.546, 2.666, -5.364], [3.081, 5.325, -5.357], [-6.156, 3.557, -4.723], [3.077, 3.553, -4.725], [-3.075, 3.557, -4.724], [-1.541, 6.22, -4.724], [-1.538, 0.885, -4.723], [0.005, 3.55, -4.725], [1.542, 6.215, -4.722], [-6.153, 3.553, -2.831], [3.077, 3.553, -2.831], [-3.077, 3.553, -2.831], [-1.538, 6.217, -2.831], [-1.538, 0.888, -2.831], [0.0, 3.553, -2.831], [1.538, 6.217, -2.831], [0.0, 1.776, -2.204], [1.538, 4.441, -2.204], [-4.615, 4.441, -2.204], [4.615, 4.441, -2.204], [-3.077, 1.776, -2.204], [-1.538, 4.441, -2.204], [0.0, 7.105, -2.204], [0.0, 1.776, -0.317], [1.538, 4.441, -0.317], [-4.615, 4.441, -0.317], [4.615, 4.441, -0.317], [-3.077, 1.776, -0.317], [-1.538, 4.441, -0.317], [0.0, 7.105, -0.317], [-4.615, 2.664, 0.307], [-3.077, 5.329, 0.307], [-1.538, 2.664, 0.307], [0.0, 5.329, 0.307], [0.0, 0.0, 0.307], [1.538, 2.664, 0.307], [3.077, 5.329, 0.307], [-4.615, 2.664, 2.2], [-3.077, 5.329, 2.2], [-1.538, 2.664, 2.2], [0.0, 5.329, 2.2], [0.0, 0.0, 2.2], [1.538, 2.664, 2.2], [3.077, 5.329, 2.2], [0.0, 1.776, 2.831], [1.538, 4.441, 2.831], [-4.615, 4.441, 2.831], [4.615, 4.441, 2.831], [-3.077, 1.776, 2.831], [-1.538, 4.441, 2.831], [0.0, 7.105, 2.831], [0.004, 1.773, 4.722], [1.538, 4.439, 4.72], [-4.616, 4.433, 4.72], [4.616, 4.435, 4.722], [-3.075, 1.775, 4.723], [-1.54, 4.439, 4.725], [-0.006, 7.104, 4.722], [-6.153, 3.548, 5.357], [3.076, 3.542, 5.339], [-3.079, 3.552, 5.35], [-1.541, 6.213, 5.358], [-1.533, 0.884, 5.344], [0.001, 3.55, 5.345], [1.533, 6.22, 5.338], [1.525, 6.227, 7.222], [3.077, 3.527, 7.226], [-1.527, 0.886, 7.23], [0.001, 3.548, 7.235], [-3.078, 3.561, 7.247], [-6.147, 3.544, 7.255], [-1.542, 6.211, 7.26], [3.065, 5.316, 7.777], [-1.542, 2.666, 7.835], [0.005, 5.322, 7.854], [-7.682, 2.657, 7.877], [-4.607, 2.664, 7.876], [1.536, 2.657, 7.867], [-3.082, 5.333, 7.892], [3.027, 5.301, 9.624], [-1.553, 2.631, 9.738], [0.022, 5.269, 9.761], [-0.029, 0.018, 9.792], [-4.549, 2.693, 9.802], [1.499, 2.67, 9.781], [-3.078, 5.354, 9.839], [-1.591, 0.866, 10.298], [1.564, 6.212, 10.398], [-0.032, 3.515, 10.415], [-1.51, 6.189, 10.434], [-3.037, 3.579, 10.44], [3.044, 3.588, 10.448], [-6.129, 3.558, 10.465], [-0.032, 7.055, 12.036], [3.42, 5.593, 12.235], [-1.514, 3.894, 12.37], [2.382, 2.318, 12.511], [-0.206, 1.34, 13.734], [-2.443, 6.885, 14.303], [-3.913, 2.699, 13.89], [1.291, 5.558, 14.43], [-0.051, 7.878, 14.843], [3.818, 6.487, 14.93], [0.55, 3.312, 15.046], [-3.274, 4.752, 15.131], [3.036, 4.259, 15.977], [-0.822, 5.621, 16.007], [-5.508, 4.483, 16.317], [-1.668, 3.157, 16.309], [1.859, 7.137, 16.973], [5.721, 5.79, 16.968], [0.738, 3.852, 18.135], [-3.109, 5.192, 18.199], [3.35, 5.23, 19.041], [-0.475, 6.558, 19.024], [-1.893, 2.446, 18.974], [-5.777, 3.8, 18.99], [1.874, 7.24, 19.838], [5.743, 5.822, 19.854], [2.642, 3.157, 20.419], [-1.163, 4.495, 20.376]]}, "structure_relaxed_in_r2scan": {"lattice_angstrom": [[6.153, 5.329, 0.0], [-7.692, 2.664, 0.0], [-0.077, 0.003, 36.427]], "species": ["Zn", "Zn", "Zn", "Zn", "Y", "Y", "Y", "Y", "Si", "Zn", "Zn", "Zn", "Si", "Si", "Si", "Si", "Si", "Si", "Si", "C", "C", "C", "C", "C", "C", "C", "Si", "Si", "Si", "Si", "Si", "Si", "Si", "C", "C", "C", "C", "C", "C", "C", "Si", "Si", "Si", "Si", "Si", "Si", "Si", "C", "C", "C", "C", "C", "C", "C", "Si", "Si", "Si", "Si", "Si", "Si", "Si", "C", "C", "C", "C", "C", "C", "C", "Si", "Si", "Si", "Si", "Si", "Si", "Si", "C", "C", "C", "C", "C", "C", "C", "Si", "Si", "Si", "Si", "Si", "Si", "Si", "C", "C", "C", "C", "C", "C", "C", "Si", "Si", "Si", "Si", "Si", "Si", "Si", "C", "C", "C", "C", "C", "C", "C", "Si", "Si", "Si", "Si", "Si", "Si", "Si", "C", "C", "C", "C", "C", "C", "C", "Si", "Si", "Si", "Si", "Si", "Si", "Si", "C", "C", "C", "C", "C", "C", "C", "Y", "Y", "Y", "Y", "Zn", "Zn", "Zn", "Zn", "Zn", "Zn", "Zn", "Zn", "Zn", "Zn", "Zn", "Zn", "Y", "Y", "Y", "Y", "Zn", "Zn", "Zn", "Zn", "Zn", "Zn", "Zn", "Zn"], "cartesian_positions_angstrom": [[-2.547, 6.608, -15.232], [1.326, 5.325, -15.392], [0.399, 2.788, -15.007], [-3.375, 4.184, -14.93], [-2.311, 1.455, -14.402], [-5.964, 2.803, -14.262], [-0.746, 4.925, -13.117], [2.862, 3.496, -12.838], [5.331, 4.873, -12.848], [-0.006, 1.938, -12.725], [-3.344, 3.517, -12.411], [1.674, 6.316, -12.343], [4.691, 4.471, -10.461], [0.017, 7.065, -10.438], [0.027, 1.821, -10.395], [-4.612, 4.373, -10.42], [1.458, 4.505, -10.421], [-3.082, 1.768, -10.338], [-1.601, 4.407, -10.391], [3.075, 3.563, -9.934], [-1.525, 0.899, -9.787], [-6.158, 3.524, -9.786], [-1.538, 6.206, -9.766], [-0.021, 3.572, -9.725], [1.538, 6.23, -9.681], [-3.099, 3.527, -9.68], [3.077, 3.554, -7.934], [-6.153, 3.538, -7.886], [-1.536, 0.889, -7.878], [-1.535, 6.216, -7.876], [-0.01, 3.562, -7.857], [1.532, 6.222, -7.823], [-3.087, 3.541, -7.824], [1.546, 2.664, -7.284], [3.081, 5.317, -7.264], [-3.086, 5.336, -7.267], [-0.002, -0.0, -7.254], [-1.539, 2.658, -7.233], [-0.007, 5.331, -7.226], [-4.626, 2.665, -7.216], [-4.62, 2.665, -5.336], [-3.083, 5.335, -5.357], [-1.537, 2.659, -5.344], [-0.005, 5.328, -5.342], [0.0, -0.0, -5.355], [1.544, 2.664, -5.366], [3.079, 5.32, -5.356], [-6.157, 3.556, -4.722], [3.075, 3.551, -4.724], [-3.076, 3.556, -4.723], [-1.542, 6.218, -4.722], [-1.54, 0.883, -4.723], [0.004, 3.549, -4.724], [1.54, 6.214, -4.721], [-6.153, 3.553, -2.831], [3.077, 3.553, -2.831], [-3.077, 3.553, -2.831], [-1.538, 6.217, -2.831], [-1.538, 0.888, -2.831], [0.0, 3.553, -2.831], [1.538, 6.217, -2.831], [0.0, 1.776, -2.204], [1.538, 4.441, -2.204], [-4.615, 4.441, -2.204], [4.615, 4.441, -2.204], [-3.077, 1.776, -2.204], [-1.538, 4.441, -2.204], [0.0, 7.105, -2.204], [0.0, 1.776, -0.317], [1.538, 4.441, -0.317], [-4.615, 4.441, -0.317], [4.615, 4.441, -0.317], [-3.077, 1.776, -0.317], [-1.538, 4.441, -0.317], [0.0, 7.105, -0.317], [-4.615, 2.664, 0.307], [-3.077, 5.329, 0.307], [-1.538, 2.664, 0.307], [0.0, 5.329, 0.307], [0.0, 0.0, 0.307], [1.538, 2.664, 0.307], [3.077, 5.329, 0.307], [-4.615, 2.664, 2.2], [-3.077, 5.329, 2.2], [-1.538, 2.664, 2.2], [0.0, 5.329, 2.2], [0.0, 0.0, 2.2], [1.538, 2.664, 2.2], [3.077, 5.329, 2.2], [0.0, 1.776, 2.831], [1.538, 4.441, 2.831], [-4.615, 4.441, 2.831], [4.615, 4.441, 2.831], [-3.077, 1.776, 2.831], [-1.538, 4.441, 2.831], [0.0, 7.105, 2.831], [0.006, 1.774, 4.721], [1.542, 4.439, 4.72], [-4.613, 4.433, 4.72], [4.62, 4.435, 4.722], [-3.072, 1.777, 4.723], [-1.536, 4.44, 4.725], [-0.002, 7.104, 4.722], [-6.151, 3.548, 5.352], [3.08, 3.543, 5.335], [-3.074, 3.552, 5.349], [-1.536, 6.213, 5.354], [-1.53, 0.884, 5.34], [0.006, 3.55, 5.342], [1.537, 6.219, 5.335], [1.531, 6.223, 7.22], [3.085, 3.526, 7.222], [-1.519, 0.885, 7.229], [0.007, 3.547, 7.234], [-3.07, 3.558, 7.248], [-6.142, 3.541, 7.253], [-1.535, 6.209, 7.257], [3.073, 5.315, 7.776], [-1.532, 2.663, 7.837], [0.012, 5.321, 7.855], [-7.675, 2.652, 7.878], [-4.602, 2.66, 7.87], [1.546, 2.654, 7.862], [-3.074, 5.332, 7.885], [3.044, 5.295, 9.614], [-1.533, 2.623, 9.739], [0.033, 5.26, 9.761], [-0.026, 0.009, 9.794], [-4.546, 2.682, 9.785], [1.509, 2.668, 9.764], [-3.076, 5.346, 9.827], [-1.579, 0.859, 10.302], [1.573, 6.201, 10.399], [-0.009, 3.508, 10.417], [-1.502, 6.17, 10.446], [-3.039, 3.565, 10.425], [3.06, 3.587, 10.444], [-6.122, 3.554, 10.457], [-0.019, 7.075, 12.015], [3.357, 5.613, 12.2], [-1.553, 3.968, 12.31], [2.32, 2.34, 12.469], [-0.211, 1.338, 13.738], [-2.517, 6.911, 14.326], [-3.922, 2.718, 13.934], [1.241, 5.557, 14.443], [-0.104, 7.811, 14.86], [3.777, 6.442, 14.944], [0.5, 3.32, 15.073], [-3.292, 4.765, 15.172], [2.989, 4.195, 15.917], [-0.86, 5.551, 15.973], [-5.584, 4.436, 16.322], [-1.749, 3.107, 16.355], [1.785, 7.082, 17.028], [5.646, 5.707, 17.035], [0.702, 3.828, 18.156], [-3.173, 5.151, 18.232], [3.331, 5.285, 19.243], [-0.495, 6.625, 19.244], [-1.882, 2.462, 18.905], [-5.809, 3.828, 18.897], [1.963, 7.557, 19.905], [5.787, 6.056, 19.96], [2.615, 3.136, 20.499], [-1.212, 4.482, 20.397]]}}], "notes_on_the_results": {"notes": ["the search could add or remove atoms at the chemical potentials given, as if from a reservoir, and the interface energy includes what that gained; had the two crystals been their only source, with pure elements left over, the same cells would give 1.86 J/m², or less if those elements reacted in turn"]}, "run_times": ["structure search with the learned potential PET-MAD (166 atoms): 983 s on 16 vCPUs (AMD EPYC).", "r²SCAN relaxation in our DFT code (166 atoms): 202 s on 16 vCPUs (Intel Xeon).", "r²SCAN single point in our DFT code (166 atoms): 1,049 s on 16 vCPUs (Intel Xeon)."]}